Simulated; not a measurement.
{"formula": "Li3PuTi2S6", "space_group": "C2/m", "property": "orbital make-up of the electronic states", "method": {"name": "r²SCAN, with Löwdin's projections of the states", "program": "our DFT code", "known_error": "In our tests on 61 crystals, our DFT code and VASP agreed within 0.05 eV on a centre and 1 point on a share nine times in ten, but another choice of orbitals often changes a share by 10 to 60% of itself, and typically moves a centre by 0.1 eV, or by 0.3 for an early metal's d and 0.7 for a metal's p."}, "notes": ["Our DFT code projects the states on free atoms' orbitals, made orthogonal by Löwdin's method, and our own script averages over energy, so counts and shares are approximate.", "A shell's centre is the mean energy of the middle 80% of its filled states, over all its element's atoms, and its marks are the means around their 10% and 90% points. Its count includes its share of the bonds, so a formally empty shell has one too.", "Energies are from the Fermi level, and states are counted down to −12 eV, or −17 for Pu 6d, Ti 3d and S 3p. A shell may have gaps between its marks, so its centre is a mean and needn't be a level. Weight in a distant band can pull a mark far out, and the centre too.", "In reality the 5f states of Pu are much changed by spin–orbit coupling and by correlation, which are left out, so their figures are only a rough guide.", "Densities of states are of both spins, and are converged to about 5%, except beside narrow peaks and in dips. Those at the Fermi level are averaged over about 0.1 eV, so beside a steep edge they take in its tail.", "The rest of the states lies in shells that aren't named, such as most elements' outer s, or in no orbital, as between the atoms. Most metals' empty p shells aren't projected on, so their neighbours' counts and shares take in part of that weight.", "The d shell of Pu is wide enough to take in part of the neighbours' states, so its weight in the filled states and at the Fermi level can be too high.", "The remaining notes are on the crystal's structure and ground state.", "A partly filled 5f shell has several states in r²SCAN, and a calculation can end in one that is up to 0.1 eV per atom above the lowest, with another gap and another ranking of the magnetic orders.", "r²SCAN puts the filled 5f levels of plutonium too high and the empty ones too low, which can close a gap.", "Without a U, r²SCAN can turn an insulating sulfide or selenide with moments into a metal, as r²SCAN did GaV₄S₈ in our tests, though most such metals had no gap in HSE06 either.", "r²SCAN can give a metal moments that are too large, or that the real one lacks, and can choose the wrong order."], "caution": "The crystal's structure or ground state is in some doubt; see the notes after the results.", "structure": {"cell": {"a": 6.35, "b": 11.139, "c": 6.468, "beta": 109.37}, "sites": [["Li", "2a", 0, 0, 0], ["Li", "4g", 0, 0.3335, 0], ["Pu", "2d", 0, 0.5, 0.5], ["Ti", "4h", 0, 0.1647, 0.5], ["S", "4i", 0.2229, 0, 0.7441], ["S", "8j", 0.2443, 0.1808, 0.2623]], "relaxed_in": "r²SCAN", "starting_structure": "a calculated one from the Alexandria database"}, "values": {"filled_shells": {"Pu 6d": {"electrons_per_atom": 2.3, "centre_eV": null, "lower_mark_eV": null, "upper_mark_eV": -2.5}, "Pu 5f": {"electrons_per_atom": 5.3, "centre_eV": -1.02, "lower_mark_eV": -2.8, "upper_mark_eV": -0.4}, "Ti 3d": {"electrons_per_atom": 2.6, "centre_eV": -2.82, "lower_mark_eV": null, "upper_mark_eV": -0.2}, "S 3p": {"electrons_per_atom": 4.8, "centre_eV": -3.76, "lower_mark_eV": -5.2, "upper_mark_eV": -2.4}}, "states_at_the_fermi_level_per_eV_per_atom": 0.21, "mean_states_per_eV_per_atom_in_ranges_from_the_fermi_level": {"−1.5 to 0 eV": 0.39, "−0.3 to 0 eV": 0.32, "0 to 0.3 eV": 0.3, "0 to 1.5 eV": 0.55}, "shares_at_the_fermi_level_percent": {"Ti 3d": 64, "Pu 5f": 19, "S 3p": 10, "Pu 6d": 4, "the rest": 3}, "states_at_the_fermi_level_per_eV_per_atom_of_its_element": {"Pu 6d": 0.11, "Pu 5f": 0.49, "Ti 3d": 0.81, "S 3p": 0.041}}, "ground_state": {"method": "r²SCAN", "program": "our DFT code", "energy_above_hull_meV_per_atom": 40, "magnetic_order": "antiferromagnetic", "kind_of_order_is_decided_in_this_method": false}, "notes_on_the_results": {"notes": ["Part of Pu 6d lies far down, among the s bands, which pull its lower mark down to −13.6 eV, and can pull its centre too, which comes out at −6.23 eV, so neither is given as a value.", "Part of Ti 3d lies far down, among the s bands, which pull its lower mark down to −7.1 eV, so that isn't given as a value.", "Within 1.5 eV of the Fermi level the density of states, per eV and atom and averaged over about 0.1 eV, is highest (0.87) at −0.50 eV. It stays above half of that from −0.62 to −0.33 eV. Unaveraged, it is under 0.002, as in a gap or a very light band, from about −1.77 to −1.37 eV.", "The remaining notes are on the crystal's structure and ground state.", "The ground state's moments on plutonium are the spins alone, without the orbital moments that spin–orbit coupling brings. The real moments on plutonium, and their order, may be quite different, or they may vanish.", "The magnetic order is undecided, since the lowest states are too close to rank with confidence.", "Spin–orbit coupling takes the ground state's density of states at the Fermi level from 0.21 to 0.12 per eV per atom."]}, "run_times": {"this_property": ["Our DFT code, r²SCAN single point with density of states (24 atoms, 147 k-points, 864-point k-mesh for the density of states, spin-polarised): 6.4 min on 16 vCPUs (Intel Xeon)."]}}